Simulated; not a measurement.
{"formula": "Cs9Fe2Se7", "space_group": "P2_13", "property": "relaxed structure and formation energy", "method": {"name": "r²SCAN+rVV10", "program": "dft"}, "notes": ["A learned potential took the relaxation's first steps, and DFT finished it. No distortion of lower symmetry was looked for, except any that an order of spins or orbitals brings, so the crystal may be unstable against one.", "The hull is built from a list of measured and predicted phases of these elements, in the same method. Most of those were relaxed by a learned potential and then loosely by DFT, which in a few left the potential's cell as it was.", "In our tests the cohesive energies of 22 transition metals missed by 0.4 eV per atom on average, and a compound carries its elements' errors in proportion.", "A label such as Cs1 counts that element's sites, in the structure's order.", "The formation energy is relative to bcc Cs, ferromagnetic bcc Fe and trigonal Se.", "Our list of phases has no other structure of this formula, so none was compared.", "Without a U, the gap in r²SCAN+rVV10 of a compound with moments on an open d shell can be several times too narrow.", "r²SCAN+rVV10 can choose the wrong magnetic order, or give one to a crystal that really has none."], "caution": "Some of these results are doubtful; see the notes after them.", "values": {"formation_energy_eV_per_atom": -1.209, "energy_above_hull_meV_per_atom": 0, "cohesive_energy_eV_per_atom": 3.2, "band_gap_eV": 1.33, "gap_is_direct": true, "least_direct_gap_eV": 1.33, "density_g_per_cm3": 4.46, "volume_Å3_per_atom": 38.47, "magnetic_order": "antiferromagnetic", "kind_of_order_is_decided_in_this_method": false, "net_moment_μB_per_formula_unit": 0.0, "dimensions_of_bonding": 3, "is_polar": false, "nearest_neighbours_Å": {"Fe–Se": 2.37, "Cs–Se": 3.4}, "neighbours": {"Cs1": "6 Se (3 at 3.63 and 3 at 3.88 Å) and 3 Cs at 3.83 Å [CsSe₆ octahedron, angles 84 to 96°]", "Cs2": "6 Se (3 at 3.60 and 3 at 3.74 Å)", "Cs3": "3 Se at 3.61 Å [CsSe₃, with angles of 92°; 3 more Se at 4.33 Å]", "Cs4": "6 Se at 3.69 to 4.12 Å, 1 Fe at 3.99 Å and 1 Cs at 4.07 Å", "Cs5": "5 Se at 3.40 to 3.59 Å [1 more Se at 4.52 Å]", "Fe1": "4 Se (3 at 2.43 and 1 at 2.47 Å) [FeSe₄ tetrahedron]", "Fe2": "3 Se at 2.37 Å [FeSe₃ trigonal plane]", "Se1": "1 Fe at 2.47 Å and 6 Cs (3 at 3.40 and 3 at 3.78 Å)", "Se2 and Se3": "1 Fe at 2.37 to 2.43 Å and 7 Cs at 3.53 to 4.12 Å"}, "shortest_distances_of_other_pairs_Å": {"Cs–Fe": 3.68}, "lowest_mixture_of_other_formulas": [{"formula": "Cs3FeSe3", "space_group": "Cmce", "share_of_atoms": 0.648, "formation_energy_eV_per_atom": -1.169, "structure_is_from": "the Materials Project"}, {"formula": "Cs2Se", "space_group": "Pnma", "share_of_atoms": 0.333, "formation_energy_eV_per_atom": -1.319, "structure_is_from": "the Materials Project"}, {"formula": "Fe", "share_of_atoms": 0.018}], "energy_above_that_mixture_meV_per_atom": -12}, "structure": {"cell": {"a": 14.044}, "sites": [["Cs", "4a", 0.0103, 0.0103, 0.0103], ["Cs", "4a", 0.1944, 0.1944, 0.1944], ["Cs", "4a", 0.8251, 0.8251, 0.8251], ["Cs", "12b", 0.0414, 0.7934, 0.5758], ["Cs", "12b", 0.0449, 0.7502, 0.0846], ["Fe", "4a", 0.3527, 0.3527, 0.3527], ["Fe", "4a", 0.6738, 0.6738, 0.6738], ["Se", "4a", 0.4541, 0.4541, 0.4541], ["Se", "12b", 0.0605, 0.7011, 0.3306], ["Se", "12b", 0.0811, 0.8065, 0.8376]], "relaxed_in": "r²SCAN+rVV10", "before_relaxation": {"source": "a calculated one from the Materials Project", "space_group": "P2_13", "cell": {"a": 14.348}, "sites": [["Cs", "4a", 0.0115, 0.0115, 0.0115], ["Cs", "4a", 0.1914, 0.1914, 0.1914], ["Cs", "4a", 0.8328, 0.8328, 0.8328], ["Cs", "12b", 0.0429, 0.7929, 0.5733], ["Cs", "12b", 0.0484, 0.7479, 0.0829], ["Fe", "4a", 0.3502, 0.3502, 0.3502], ["Fe", "4a", 0.6794, 0.6794, 0.6794], ["Se", "4a", 0.451, 0.451, 0.451], ["Se", "12b", 0.0675, 0.6979, 0.3271], ["Se", "12b", 0.0875, 0.8087, 0.8381]]}}, "notes_on_the_results": {"notes": ["The relaxed crystal is itself among the listed phases, one from the Materials Project, and the Materials Project or the COD lists a sample in its space group.", "The magnetic order is undecided, since the lowest states are too close to rank with confidence. The spins lie 7.1 Å or more apart and hardly couple, so they would be paramagnetic at all but the lowest temperatures.", "The band gap is direct, at M. The conduction bands are as low at R, to within 0.01 eV."], "on_the_method": {"known_error": "On compounds with a large volume per atom in our tests, it missed measured formation enthalpies by 0.06 eV per atom and volumes by 1.7% on average. Its competing phases and elements may have used any of our builds. Put on one zero, their energies agreed within 0.13 meV per atom in nine of ten, but about one magnetic run in fifty ended in another state."}}, "run_times": {"relaxation_and_ground_state": ["The learned potential PET-OMat, first guess at the structure, which DFT may not use (72 atoms): 9 s on 4 vCPUs (Intel Xeon).", "r²SCAN+rVV10 single point, 12 runs: from 28 s (72 atoms, 4 k-points, light settings) to 1.7 min (144 atoms, 2 k-points, spin-polarised, light settings) on 16 vCPUs, summing to 10 min.", "r²SCAN+rVV10 relaxation, 4 runs (72 atoms, spin-polarised): from 1.7 min (4 k-points, 5 steps) to 11 min (3×3×3 k-mesh, 2 steps) on 16 vCPUs, summing to 19 min.", "r²SCAN+rVV10 single point with band energies, 2 runs (72 atoms, 3×3×3 k-mesh, spin-polarised): 32 min (bands at 84 k-points) and 37 min (bands at 91 k-points) on 16 vCPUs (Intel Xeon).", "Together these used 26 vCPU-hours."]}}